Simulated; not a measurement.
{"formula": "CaZn2As2", "space_group": "P-3m1", "property": "point defect", "of": {"defect": "Li on Ca's site"}, "method": {"name": "HSE06 supercell at one k-point, with the atoms held where r²SCAN left them after a search in PBEsol, and corrected for its size", "program": "VASP 6.6.1, with our DFT code for the band gap and the permittivities, and pydefect 0.10.1 for the correction", "known_error": "Only two deep acceptors' levels were checked, which were 0.06 and 0.13 eV deeper than measured."}, "notes": ["Charges from +1 to −1 were calculated, in a supercell of 50 atoms whose images lie 10.0 Å apart. There, at one mean-value k-point, away from Γ, VASP relaxed eight defect structures with PBEsol, and then, with r²SCAN, the best at each charge that the defect held. A relaxation stops, often at its first step in the second functional, once it is predicted to gain under 4 meV more in the first or 8 meV in the second, and that gain is counted. One that runs out of steps may have up to 50 meV left. The size correction (after Kumagai and Oba) uses a static permittivity of 18 to 21 by axis.", "Only the nearest neighbours are listed, so longer bonds may be left out.", "A shallow level's depth isn't the hybrid's own, since the model takes its mass and permittivity from the study in r²SCAN."], "caution": "Some of these results are doubtful; see the notes after them.", "structure": {"cell": {"a": 4.146, "c": 6.99}, "sites": [["Ca", "1a", 0, 0, 0], ["Zn", "2d", "1/3", "2/3", 0.3691], ["As", "2d", "1/3", "2/3", 0.7404]], "relaxed_in": "r²SCAN", "starting_structure": "a measured one from the Crystallography Open Database"}, "values": {"host_band_gap_eV": 1.28, "stable_charges": [0, -1], "transition_levels": [{"charges": "0/-1", "above_valence_band_eV": 0.01, "below_conduction_band_eV": 1.27, "kind": "shallow acceptor"}]}, "ground_state": {"method": "r²SCAN", "program": "our DFT code", "energy_above_hull_meV_per_atom": 0, "magnetic_order": "none"}, "notes_on_the_results": {"notes": ["VASP then ran HSE06 on two of the defect's structures and on the perfect cell, with the atoms held. Those are the states that were stable in r²SCAN or might become so, and the hybrid hasn't tested any other charge. The valence-band top is the perfect cell's highest level, moved by r²SCAN's step from its k-point to the true top, and the gap of 1.3 eV is HSE06's by our DFT code.", "As the Fermi level rises through the gap, the defect's charge goes from 0 to −1. (0/−1) is shallow: no deeper state of its hole was found, and a hydrogen-like model with a calculated band mass of 0.39 free-electron masses binds it by roughly 0.015 eV. No positive state was found to be stable in the gap.", "Counting from the valence-band top, the study from r²SCAN's energies, in the same gap, has (0/−1) shallow, about 0.015 eV from the valence-band top by a hydrogen-like model.", "At a charge of −1, it has 6 As at 2.95 to 3.00 Å and 6 Zn at 3.48 to 3.53 Å, where Ca had 6 As at 3.00 Å and 6 Zn at 3.52 Å.", "In HSE06 some of the charge is in a band at a charge of 0, so that state is left out.", "These further numbers aren't settled. A state at a charge of 0 isn't counted, since some of the charge is in a band. If it is counted, then by HSE06's own states, at 0 and −1, (0/−1) lies 0.07 eV inside the valence band. The energy of so spread a hole depends on the cell. At its one k-point, the perfect crystal's highest filled level lies 0.34 eV below the valence-band top, and the hole gains up to 0.13 eV by exchange with itself.", "The remaining notes are on the crystal's structure and ground state.", "At its size, the gap in r²SCAN is typically 20 to 40% too narrow, by our tests, and can be under half the real one."]}, "run_times": {"this_property": ["Our DFT code, r²SCAN single point (5 atoms, 144 k-points): 6 s on 4 vCPUs (AMD EPYC).", "Our DFT code, HSE06 single point with band energies (5 atoms, 196 k-points, bands at 1 k-point): 22 s on 16 vCPUs (AMD EPYC).", "Our DFT code, r²SCAN single point with band energies (5 atoms, 240 k-points, bands at 4 k-points): 5 s on 4 vCPUs (AMD EPYC).", "Our DFT code, r²SCAN DFPT Γ-point phonons, permittivity and Born charges with their ground state (5 atoms, 243 k-points, 1,125-point k-mesh for the density and further k-points of its own for the field's response): 39 s on 16 vCPUs (AMD EPYC).", "pydefect, finite-size charge corrections, 8 runs: 2 to 3 s each on 4 vCPUs (AMD EPYC), summing to 17 s.", "Its runs, timed or not, include those on the perfect crystal, and the semilocal search for the defect's structures."]}}